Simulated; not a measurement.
{"subject": "A step of wet etching: the Si–N bond of Si(NH₂)₂(OH)–NHSiH₃, attacked in water by NH₂OH, by its O, with 3 further water molecules", "context": "The cluster is a free molecule that stands for one site of silicon nitride, with no lattice to hold it. The etchant is met in hydroxylamine strippers. Clusters and etchants are crossed systematically, so this needn't be a workable etch, and one step's rate isn't a film's etch rate.", "cluster_smiles": "N[Si:1](N)(O)[NH:2][SiH3]", "etchant_smiles": "[OH:3]N", "numbered_atoms": "1 is the centre, 2 leaves it, and 3 or an atom like it attacks. Protons on N, O, S and halogens are free to move, so the names are of the starting forms.", "total_charge": 0, "method": {"search": "A learned potential (OrbMol-v2), with a correction for the solvent that we fitted to DFT, searched at random for the complexes, intermediates and saddles, with protons passing directly or by way of the other molecules. It kept only paths on which the named etchant breaks the named bond, though a water may bind the centre too, and which leave the cluster's other bonds whole. So an attack by another of the molecules, on another bond or on a capping group may be faster. Most of that search ran on a quicker network that we taught to copy the potential, which then refined the lowest. All structures are closed shells, so no path by way of radicals, or of the solid's own electrons and holes, was searched.", "structures_and_vibrations": "B3LYP-D4 in PySCF, in a C-PCM continuum of water with SMD's radii (but at least 2 Å for metals), then converged the lowest candidates, followed each saddle downhill to both its ends by relaxations in short steps, and gave the vibrations, by differences of its forces. Its basis is def2-SVP on H to F, and def2-TZVP on heavier atoms without the main groups' f functions, with diffuse functions on N, chalcogens and halogens. Every structure, vibration and energy here is from DFT or beyond. ", "energies": "Final energies are single points by PySCF, in the def2-TZVPD basis with density fitting, in SMD's continuum of water at 25 °C, with SMD18's radii for Br and I and at least 2 Å for each metal. Elements past Kr have def2's scalar-relativistic core potentials, and there is no other relativity, no spin–orbit coupling and no counterpoise correction. The second continuum is C-PCM, with 1.2 times the van der Waals radii (1.32 Å for H, and at least 2.4 Å for metals) and no surface tensions. The values in a vacuum are on the same structures. There most ions with two or more negative charges don't bind their last electrons, which only the basis holds in. CCSD(T) is a composite estimate of its basis limit in a vacuum, with ωB97M-V's solvation energy added: Hartree–Fock in quadruple zeta, MP2's correlation extrapolated from triple and quadruple zeta (both by PySCF), and Psi4's DLPNO-CCSD(T) less its local MP2 in triple zeta, with its normal cut-offs, but for a tight one on pairs and looser ones on triples. The bases are jun-cc-pV(n+d)Z for H, B to F and Al to Cl, cc-pwCVnZ for the d block, and aug-cc-pwCVnZ less its highest diffuse shell for the heavier p block, with core potentials from Cu on. The d block's outer cores and the heavier p block's d shells are correlated, and other cores are frozen. On 14 small reactions of ours, the local approximation was 0.014 eV (0.6% of their mean size) from canonical CCSD(T) on average, and at most 0.04 eV (3%), and bound every complex a little too weakly.", "charges_and_bond_orders": "Charges, Wiberg's bond orders (both in intrinsic atomic orbitals) and frontier levels are ωB97M-V's in SMD. Atoms are numbered by their lines in that point's own structure, and angles are in degrees.", "free_energies": "A free energy adds to each method's energy the zero-point and thermal terms of a rigid rotor and harmonic oscillator, with Grimme's free-rotor entropy for soft modes, at 1 mol/L. Each state is the lowest arrangement that was found for it, with no symmetry number or entropy of conformers, so values are for one bond. Changes of conformer and of hydrogen bonds, the moves of protons away from an intermediate's centre or within the reactants' and products' complexes, and a metal's uptake of water are all taken to be fast.", "barriers_and_rates": "The barrier is the largest rise in free energy along the path, from the separate reactants, their complex, or any intermediate that is reached before that rise's top. B3LYP-D4, with estimated thermal terms, judges which minima off the path are so reached. But where such a minimum seemed deep enough to raise the barrier, and its way in lay within about 30 kJ/mol of that top, ωB97M-V at 25 °C settles it for all methods. Every method's barrier is along the path that is lowest by ωB97M-V, which needn't be its own lowest. Rates are Eyring's, with no tunnelling or recrossing. The continuum is that of pure water at 25 °C at every temperature, which is a rough stand-in for a hot or concentrated bath, and its own entropy is counted in the energy. Bringing molecules together costs a gas's entropy here, so a barrier from the separate reactants probably grows too fast with temperature, by roughly 15 kJ/mol in 100 K, and these rates give no reliable activation energy."}, "known_errors": "These calculations missed their check against measurements, in every method. On 31 measured rates of molecules in water, ωB97M-V's barriers are 13 kJ/mol (17%) off on average, which is over a hundredfold in rate. It orders 49 of 53 clearly different pairs of molecules' rates rightly, but its differences are about as far off as the measured ones are large. Against 19 etch rates of Si, Ge and their compounds, each taken as one site's barrier, it's 27 kJ/mol (30%) off, and orders only 16 of 21 clear pairs rightly, so it doesn't predict selectivities. Its 22 activation energies are 30 kJ/mol (51%) too low on average. No molecule tested an oxidation, fluoride's attack on Si, or any bond of Si or Ge but Si–O, and nothing tested HfO₂, ZrO₂, a low-k film or any III–V compound but AlN. For Si–N bonds, ωB97M-V's barriers are 38 kJ/mol (40%) too low on average against six etch rates of silicon nitride, and they wrongly make it faster than silica in dilute HF. In our own tests, three new searches in place of the one, with an earlier and less thorough way of following them up, moved 102 barriers by 4 kJ/mol (6%) on average, 13 of them by over 10, and by at most 26. Converging and vibrating the structures again in a triple-zeta basis on every atom moved 21 smaller cases' barriers by 1.2 kJ/mol (1.4%) on average, and by at most 4. The forces leave out the grid's response. Adding it, on a finer grid, moved 34 structures' free energies by 0.3 kJ/mol on average (0.4% of a typical barrier), and by at most 3.", "separate_reactants": {"about": "The zero of every level is the cluster alone at 1 mol/L, and the etchant together with its waters at 1 mol/L, each in the continuum.", "cluster": {"centre": "Si2", "centre's_charge": 1.8, "centre's_neighbours": [{"atoms": "Si2–N5", "group": "NH(Si), which leaves", "length_ang": 1.723, "bond_order": 0.75, "charge": -1.21, "hydrogen_bonds_accepted": 0}, {"atoms": "Si2–N1", "group": "NH₂", "length_ang": 1.705, "bond_order": 0.84, "charge": -1.05, "hydrogen_bonds_accepted": 0, "angle_from_the_leaving_atom": 107}, {"atoms": "Si2–N3", "group": "NH₂", "length_ang": 1.713, "bond_order": 0.81, "charge": -1.06, "hydrogen_bonds_accepted": 0, "angle_from_the_leaving_atom": 121}, {"atoms": "Si2–O4", "group": "OH", "length_ang": 1.667, "bond_order": 0.7, "charge": -0.92, "hydrogen_bonds_accepted": 0, "angle_from_the_leaving_atom": 100}], "highest_filled_eV": -9.376, "lowest_empty_eV": 0.776}, "etchant_with_its_waters": {"molecules": "H₃NO + 3 H₂O", "highest_filled_eV": -10.059}}, "mechanism": "associative: the centre takes a new group, and the bond breaks afterwards", "lowest_path_found": [{"point": "the reactants' complex", "molecules": "Si₂H₉N₃O + H₃NO + 3 H₂O", "free_energy_at_25_C_kJ_per_mol": {"ωB97M-V": 20.7, "PBE0-D3(BJ)": 11.9, "r²SCAN-D4": 11.1, "LC-ωPBE-D3(BJ)": 16.3, "ωB97M-V in C-PCM": 27.0}, "energy_without_thermal_terms_by_ωB97M-V_kJ_per_mol": -36.1, "centre": "Si2", "centre's_charge": 1.78, "centre's_neighbours": [{"atoms": "Si2–N5", "group": "NH(Si), which leaves", "length_ang": 1.712, "bond_order": 0.79, "charge": -1.2, "hydrogen_bonds_accepted": 0}, {"atoms": "Si2–N1", "group": "NH₂", "length_ang": 1.705, "bond_order": 0.84, "charge": -1.05, "hydrogen_bonds_accepted": 0, "angle_from_the_leaving_atom": 109}, {"atoms": "Si2–N3", "group": "NH₃", "length_ang": 1.847, "bond_order": 0.52, "charge": -0.81, "hydrogen_bonds_accepted": 0, "angle_from_the_leaving_atom": 108}, {"atoms": "Si2–O4", "group": "O", "length_ang": 1.592, "bond_order": 0.93, "charge": -1.03, "hydrogen_bonds_accepted": 3, "angle_from_the_leaving_atom": 111}]}, {"point": "saddle 1", "what": "Between the two ends of its descents, Si2–O7 forms.", "unstable_mode_per_cm": "126i", "that_mode_mostly_changes": ["Si2–O7"], "free_energy_at_25_C_kJ_per_mol": {"ωB97M-V": 60.2, "PBE0-D3(BJ)": 55.7, "r²SCAN-D4": 49.1, "LC-ωPBE-D3(BJ)": 55.6, "ωB97M-V in C-PCM": 80.1}, "energy_without_thermal_terms_by_ωB97M-V_kJ_per_mol": -7.5, "centre": "Si2", "centre's_charge": 1.74, "centre's_neighbours": [{"atoms": "Si2–N5", "group": "NH(Si), which leaves", "length_ang": 1.729, "bond_order": 0.73, "charge": -1.2, "hydrogen_bonds_accepted": 0}, {"atoms": "Si2–N1", "group": "NH₃", "length_ang": 1.93, "bond_order": 0.45, "charge": -0.77, "hydrogen_bonds_accepted": 0, "angle_from_the_leaving_atom": 98}, {"atoms": "Si2–N3", "group": "NH₂", "length_ang": 1.703, "bond_order": 0.85, "charge": -1.04, "hydrogen_bonds_accepted": 0, "angle_from_the_leaving_atom": 117}, {"atoms": "Si2–O4", "group": "O", "length_ang": 1.596, "bond_order": 0.92, "charge": -1.05, "hydrogen_bonds_accepted": 3, "angle_from_the_leaving_atom": 113}, {"atoms": "Si2–O7", "group": "O(N)", "length_ang": 2.469, "bond_order": 0.17, "charge": -0.69, "hydrogen_bonds_accepted": 1, "angle_from_the_leaving_atom": 89}]}, {"point": "intermediate 1", "what": "an adduct", "molecules": "Si₂H₁₂N₄O₂ + 3 H₂O", "free_energy_at_25_C_kJ_per_mol": {"ωB97M-V": 23.2, "PBE0-D3(BJ)": 14.9, "r²SCAN-D4": 9.2, "LC-ωPBE-D3(BJ)": 15.0, "ωB97M-V in C-PCM": 37.6}, "energy_without_thermal_terms_by_ωB97M-V_kJ_per_mol": -47.2, "centre": "Si2", "centre's_charge": 1.72, "centre's_neighbours": [{"atoms": "Si2–N5", "group": "NH(Si), which leaves", "length_ang": 1.742, "bond_order": 0.74, "charge": -1.18, "hydrogen_bonds_accepted": 0}, {"atoms": "Si2–N1", "group": "NH₃", "length_ang": 2.012, "bond_order": 0.4, "charge": -0.76, "hydrogen_bonds_accepted": 0, "angle_from_the_leaving_atom": 91}, {"atoms": "Si2–N3", "group": "NH₂", "length_ang": 1.752, "bond_order": 0.74, "charge": -1.01, "hydrogen_bonds_accepted": 1, "angle_from_the_leaving_atom": 120}, {"atoms": "Si2–O4", "group": "O", "length_ang": 1.625, "bond_order": 0.85, "charge": -1.04, "hydrogen_bonds_accepted": 3, "angle_from_the_leaving_atom": 120}, {"atoms": "Si2–O7", "group": "O(N)", "length_ang": 1.905, "bond_order": 0.42, "charge": -0.62, "hydrogen_bonds_accepted": 0, "angle_from_the_leaving_atom": 88}]}, {"point": "saddle 2", "what": "Between the two ends of its descents, H16 moves from N8 to O4.", "unstable_mode_per_cm": "873i", "that_mode_mostly_changes": ["O4–H16", "N8–H16"], "free_energy_at_25_C_kJ_per_mol": {"ωB97M-V": 20.1, "PBE0-D3(BJ)": 9.2, "r²SCAN-D4": 2.2, "LC-ωPBE-D3(BJ)": 9.9, "ωB97M-V in C-PCM": 33.0}, "energy_without_thermal_terms_by_ωB97M-V_kJ_per_mol": -43.6, "note": "By ωB97M-V, with the thermal terms, it lies under a neighbouring minimum, and so is no barrier from that side.", "centre": "Si2", "centre's_charge": 1.73, "centre's_neighbours": [{"atoms": "Si2–N5", "group": "NH(Si), which leaves", "length_ang": 1.738, "bond_order": 0.74, "charge": -1.18, "hydrogen_bonds_accepted": 0}, {"atoms": "Si2–N1", "group": "NH₃", "length_ang": 2.002, "bond_order": 0.41, "charge": -0.76, "hydrogen_bonds_accepted": 0, "angle_from_the_leaving_atom": 91}, {"atoms": "Si2–N3", "group": "NH₂", "length_ang": 1.749, "bond_order": 0.75, "charge": -1.01, "hydrogen_bonds_accepted": 1, "angle_from_the_leaving_atom": 121}, {"atoms": "Si2–O4", "group": "O", "length_ang": 1.65, "bond_order": 0.77, "charge": -0.98, "hydrogen_bonds_accepted": 3, "angle_from_the_leaving_atom": 119}, {"atoms": "Si2–O7", "group": "O(N)", "length_ang": 1.868, "bond_order": 0.46, "charge": -0.64, "hydrogen_bonds_accepted": 0, "angle_from_the_leaving_atom": 89}], "other_changing_bonds": [{"atoms": "O4–H16", "length_ang": 1.306, "bond_order": 0.34}, {"atoms": "N8–H16", "length_ang": 1.207, "bond_order": 0.51}]}, {"point": "intermediate 2", "what": "an adduct", "molecules": "Si₂H₁₂N₄O₂ + 3 H₂O", "free_energy_at_25_C_kJ_per_mol": {"ωB97M-V": -6.2, "PBE0-D3(BJ)": -7.7, "r²SCAN-D4": -12.0, "LC-ωPBE-D3(BJ)": -9.1, "ωB97M-V in C-PCM": 8.2}, "energy_without_thermal_terms_by_ωB97M-V_kJ_per_mol": -79.1, "centre": "Si2", "centre's_charge": 1.76, "centre's_neighbours": [{"atoms": "Si2–N5", "group": "NH(Si), which leaves", "length_ang": 1.735, "bond_order": 0.76, "charge": -1.18, "hydrogen_bonds_accepted": 0}, {"atoms": "Si2–N1", "group": "NH₃", "length_ang": 2.002, "bond_order": 0.41, "charge": -0.76, "hydrogen_bonds_accepted": 0, "angle_from_the_leaving_atom": 91}, {"atoms": "Si2–N3", "group": "NH₂", "length_ang": 1.751, "bond_order": 0.74, "charge": -1.0, "hydrogen_bonds_accepted": 1, "angle_from_the_leaving_atom": 122}, {"atoms": "Si2–O4", "group": "OH", "length_ang": 1.68, "bond_order": 0.7, "charge": -0.91, "hydrogen_bonds_accepted": 1, "angle_from_the_leaving_atom": 119}, {"atoms": "Si2–O7", "group": "O(N)", "length_ang": 1.801, "bond_order": 0.51, "charge": -0.62, "hydrogen_bonds_accepted": 1, "angle_from_the_leaving_atom": 91}]}, {"point": "saddle 3", "what": "Between the two ends of its descents, H21 moves from O9 to N5.", "unstable_mode_per_cm": "857i", "that_mode_mostly_changes": ["O9–H21", "N5–H21"], "free_energy_at_25_C_kJ_per_mol": {"ωB97M-V": 45.7, "PBE0-D3(BJ)": 39.6, "r²SCAN-D4": 29.9, "LC-ωPBE-D3(BJ)": 40.3, "ωB97M-V in C-PCM": 55.9}, "energy_without_thermal_terms_by_ωB97M-V_kJ_per_mol": -19.2, "note": "By ωB97M-V, with the thermal terms, it lies under a neighbouring minimum, and so is no barrier from that side.", "centre": "Si2", "centre's_charge": 1.76, "centre's_neighbours": [{"atoms": "Si2–N5", "group": "NH₂(Si), which leaves", "length_ang": 1.912, "bond_order": 0.52, "charge": -1.03, "hydrogen_bonds_accepted": 0}, {"atoms": "Si2–N1", "group": "NH₃", "length_ang": 1.977, "bond_order": 0.43, "charge": -0.76, "hydrogen_bonds_accepted": 0, "angle_from_the_leaving_atom": 177}, {"atoms": "Si2–N3", "group": "NH₂", "length_ang": 1.711, "bond_order": 0.85, "charge": -1.04, "hydrogen_bonds_accepted": 0, "angle_from_the_leaving_atom": 93}, {"atoms": "Si2–O4", "group": "OH", "length_ang": 1.666, "bond_order": 0.73, "charge": -0.94, "hydrogen_bonds_accepted": 0, "angle_from_the_leaving_atom": 94}, {"atoms": "Si2–O7", "group": "O(N)", "length_ang": 1.714, "bond_order": 0.59, "charge": -0.63, "hydrogen_bonds_accepted": 1, "angle_from_the_leaving_atom": 87}], "other_changing_bonds": [{"atoms": "N5–H21", "length_ang": 1.223, "bond_order": 0.5}, {"atoms": "O9–H21", "length_ang": 1.299, "bond_order": 0.36}]}, {"point": "intermediate 3", "what": "an adduct", "molecules": "Si₂H₁₃N₄O₂⁺ + OH⁻ + 2 H₂O", "free_energy_at_25_C_kJ_per_mol": {"ωB97M-V": 47.2, "PBE0-D3(BJ)": 43.6, "r²SCAN-D4": 35.2, "LC-ωPBE-D3(BJ)": 42.6, "ωB97M-V in C-PCM": 60.2}, "energy_without_thermal_terms_by_ωB97M-V_kJ_per_mol": -24.4, "centre": "Si2", "centre's_charge": 1.77, "centre's_neighbours": [{"atoms": "Si2–N5", "group": "NH₂(Si), which leaves", "length_ang": 1.978, "bond_order": 0.45, "charge": -0.96, "hydrogen_bonds_accepted": 0}, {"atoms": "Si2–N1", "group": "NH₃", "length_ang": 1.954, "bond_order": 0.45, "charge": -0.76, "hydrogen_bonds_accepted": 0, "angle_from_the_leaving_atom": 177}, {"atoms": "Si2–N3", "group": "NH₂", "length_ang": 1.708, "bond_order": 0.85, "charge": -1.04, "hydrogen_bonds_accepted": 0, "angle_from_the_leaving_atom": 91}, {"atoms": "Si2–O4", "group": "OH", "length_ang": 1.647, "bond_order": 0.77, "charge": -0.96, "hydrogen_bonds_accepted": 0, "angle_from_the_leaving_atom": 92}, {"atoms": "Si2–O7", "group": "O(N)", "length_ang": 1.709, "bond_order": 0.59, "charge": -0.63, "hydrogen_bonds_accepted": 1, "angle_from_the_leaving_atom": 86}]}, {"point": "held point 1", "what": "No clearly lower saddle was found for this part, in which Si2–N5 breaks, while H27 moves from O4 to O11. So B3LYP-D4 held that bond at a series of lengths, and relaxed each structure from its neighbour, starting from an arrangement that the learned potential had searched for. This is that scan's highest point.", "scan's_lengths_ang": [2.01, 2.16, 2.24, 2.33, 2.49, 2.65], "scan's_B3LYP-D4_energies_above_a_minimum_with_the_bond_whole_kJ_per_mol": [3.9, 6.3, 8.9, 0.7, 1.1, -0.8], "free_energy_at_25_C_kJ_per_mol": {"ωB97M-V": 51.0, "PBE0-D3(BJ)": 49.5, "r²SCAN-D4": 38.8, "LC-ωPBE-D3(BJ)": 49.8, "ωB97M-V in C-PCM": 63.4}, "energy_without_thermal_terms_by_ωB97M-V_kJ_per_mol": -12.6, "centre": "Si2", "centre's_charge": 1.78, "centre's_neighbours": [{"atoms": "Si2–N5", "group": "NH₂(Si), which leaves", "length_ang": 2.238, "bond_order": 0.29, "charge": -0.95, "hydrogen_bonds_accepted": 0}, {"atoms": "Si2–N1", "group": "NH₃", "length_ang": 1.905, "bond_order": 0.49, "charge": -0.78, "hydrogen_bonds_accepted": 0, "angle_from_the_leaving_atom": 174}, {"atoms": "Si2–N3", "group": "NH₂", "length_ang": 1.699, "bond_order": 0.87, "charge": -1.03, "hydrogen_bonds_accepted": 0, "angle_from_the_leaving_atom": 87}, {"atoms": "Si2–O4", "group": "OH", "length_ang": 1.623, "bond_order": 0.81, "charge": -0.99, "hydrogen_bonds_accepted": 0, "angle_from_the_leaving_atom": 88}, {"atoms": "Si2–O7", "group": "O(N)", "length_ang": 1.695, "bond_order": 0.63, "charge": -0.63, "hydrogen_bonds_accepted": 1, "angle_from_the_leaving_atom": 80}]}, {"point": "the products' complex", "molecules": "SiH₉N₃O₃ + SiH₅N + 2 H₂O", "free_energy_at_25_C_kJ_per_mol": {"ωB97M-V": -25.9, "PBE0-D3(BJ)": -25.0, "r²SCAN-D4": -34.0, "LC-ωPBE-D3(BJ)": -26.6, "ωB97M-V in C-PCM": -13.9}, "energy_without_thermal_terms_by_ωB97M-V_kJ_per_mol": -95.8, "centre": "Si2", "centre's_charge": 1.81, "centre's_neighbours": [{"atoms": "Si2–N5", "group": "NH₂(Si), which leaves", "length_ang": 4.053, "bond_order": 0, "charge": -1.02, "hydrogen_bonds_accepted": 1}, {"atoms": "Si2–N1", "group": "NH₃", "length_ang": 1.96, "bond_order": 0.43, "charge": -0.77, "hydrogen_bonds_accepted": 0}, {"atoms": "Si2–N3", "group": "NH₂", "length_ang": 1.748, "bond_order": 0.73, "charge": -1.01, "hydrogen_bonds_accepted": 1}, {"atoms": "Si2–O4", "group": "OH", "length_ang": 1.681, "bond_order": 0.69, "charge": -0.93, "hydrogen_bonds_accepted": 0}, {"atoms": "Si2–O7", "group": "O(N)", "length_ang": 1.791, "bond_order": 0.53, "charge": -0.65, "hydrogen_bonds_accepted": 1}, {"atoms": "Si2–O11", "group": "OH", "length_ang": 1.675, "bond_order": 0.71, "charge": -0.94, "hydrogen_bonds_accepted": 0}]}], "barrier": {"at_25_C_kJ_per_mol": {"ωB97M-V": 60.2, "PBE0-D3(BJ)": 57.2, "r²SCAN-D4": 50.8, "LC-ωPBE-D3(BJ)": 59.0, "ωB97M-V in C-PCM": 80.1}, "range_over_the_methods_kJ_per_mol": 29.3, "that_range_as_percent_of_ωB97M-V's_barrier": 49, "by_ωB97M-V_it_runs": "from the separate reactants to saddle 1", "its_parts_by_ωB97M-V_kJ_per_mol": {"energy_in_a_vacuum": 88.7, "the_continuum": -96.2, "zero_point_energy": 15.1, "thermal_enthalpy": -0.8, "minus_T_times_entropy": 53.4}, "the_same_rise_by_the_structures'_B3LYP-D4_kJ_per_mol": 58.9}, "rates": [{"celsius": 25, "barrier_by_ωB97M-V_kJ_per_mol": 60.2, "log10_of_the_rate_per_second_with_1_mol_per_L_of_etchant": {"ωB97M-V": 2.2, "PBE0-D3(BJ)": 2.8, "r²SCAN-D4": 3.9, "LC-ωPBE-D3(BJ)": 2.5, "ωB97M-V in C-PCM": -1.2}, "log10_of_the_dilute_rate_constant_from_the_separate_reactants_by_ωB97M-V_L_per_mol_s": 2.2}, {"celsius": 80, "barrier_by_ωB97M-V_kJ_per_mol": 70.7, "log10_of_the_rate_per_second_with_1_mol_per_L_of_etchant": {"ωB97M-V": 2.4, "PBE0-D3(BJ)": 3.1, "r²SCAN-D4": 4.0, "LC-ωPBE-D3(BJ)": 3.1, "ωB97M-V in C-PCM": -0.5}}], "another_path": {"mechanism": "associative: the centre takes a new group, and the bond breaks afterwards", "points": ["the reactants' complex", "saddle 1", "intermediate 1", "saddle 2", "intermediate 2", {"point": "saddle 4", "what": "Between the two ends of its descents, H21 moves from O9 to N5 and H27 moves from O4 to O9.", "unstable_mode_per_cm": "668i", "that_mode_mostly_changes": ["O9–H21", "N5–H21"], "free_energy_at_25_C_kJ_per_mol": {"ωB97M-V": 57.2, "PBE0-D3(BJ)": 49.3, "r²SCAN-D4": 39.7, "LC-ωPBE-D3(BJ)": 51.1, "ωB97M-V in C-PCM": 72.2}, "energy_without_thermal_terms_by_ωB97M-V_kJ_per_mol": -6.5, "centre": "Si2", "centre's_charge": 1.76, "centre's_neighbours": [{"atoms": "Si2–N5", "group": "NH₂(Si), which leaves", "length_ang": 1.924, "bond_order": 0.51, "charge": -1.02, "hydrogen_bonds_accepted": 0}, {"atoms": "Si2–N1", "group": "NH₃", "length_ang": 1.989, "bond_order": 0.43, "charge": -0.75, "hydrogen_bonds_accepted": 0, "angle_from_the_leaving_atom": 178}, {"atoms": "Si2–N3", "group": "NH₂", "length_ang": 1.711, "bond_order": 0.85, "charge": -1.03, "hydrogen_bonds_accepted": 0, "angle_from_the_leaving_atom": 93}, {"atoms": "Si2–O4", "group": "OH", "length_ang": 1.663, "bond_order": 0.73, "charge": -0.91, "hydrogen_bonds_accepted": 1, "angle_from_the_leaving_atom": 94}, {"atoms": "Si2–O7", "group": "O(N)", "length_ang": 1.704, "bond_order": 0.61, "charge": -0.65, "hydrogen_bonds_accepted": 0, "angle_from_the_leaving_atom": 88}], "other_changing_bonds": [{"atoms": "N5–H21", "length_ang": 1.195, "bond_order": 0.53}, {"atoms": "O9–H21", "length_ang": 1.345, "bond_order": 0.32}], "other_imaginary_modes_counted_as_real_per_cm": ["7i"]}, {"point": "intermediate 4", "what": "an adduct", "molecules": "Si₂H₁₂N₄O₂ + 3 H₂O", "free_energy_at_25_C_kJ_per_mol": {"ωB97M-V": 28.0, "PBE0-D3(BJ)": 30.3, "r²SCAN-D4": 20.2, "LC-ωPBE-D3(BJ)": 24.9, "ωB97M-V in C-PCM": 45.2}, "energy_without_thermal_terms_by_ωB97M-V_kJ_per_mol": -40.2, "centre": "Si2", "centre's_charge": 1.74, "centre's_neighbours": [{"atoms": "Si2–N5", "group": "NH₂(Si), which leaves", "length_ang": 2.032, "bond_order": 0.39, "charge": -0.93, "hydrogen_bonds_accepted": 0}, {"atoms": "Si2–N1", "group": "NH₃", "length_ang": 1.987, "bond_order": 0.43, "charge": -0.75, "hydrogen_bonds_accepted": 0, "angle_from_the_leaving_atom": 173}, {"atoms": "Si2–N3", "group": "NH₂", "length_ang": 1.718, "bond_order": 0.83, "charge": -1.04, "hydrogen_bonds_accepted": 0, "angle_from_the_leaving_atom": 89}, {"atoms": "Si2–O4", "group": "O", "length_ang": 1.605, "bond_order": 0.88, "charge": -1.04, "hydrogen_bonds_accepted": 3, "angle_from_the_leaving_atom": 94}, {"atoms": "Si2–O7", "group": "O(N)", "length_ang": 1.713, "bond_order": 0.61, "charge": -0.65, "hydrogen_bonds_accepted": 0, "angle_from_the_leaving_atom": 83}], "imaginary_modes_counted_as_real_per_cm": ["33i"]}, {"point": "saddle 5", "what": "Between the two ends of its descents, Si2–N5 breaks.", "unstable_mode_per_cm": "163i", "that_mode_mostly_changes": ["Si2–N5"], "free_energy_at_25_C_kJ_per_mol": {"ωB97M-V": 38.1, "PBE0-D3(BJ)": 39.6, "r²SCAN-D4": 29.6, "LC-ωPBE-D3(BJ)": 40.1, "ωB97M-V in C-PCM": 52.7}, "energy_without_thermal_terms_by_ωB97M-V_kJ_per_mol": -27.8, "centre": "Si2", "centre's_charge": 1.77, "centre's_neighbours": [{"atoms": "Si2–N5", "group": "NH₂(Si), which leaves", "length_ang": 2.455, "bond_order": 0.19, "charge": -0.97, "hydrogen_bonds_accepted": 0}, {"atoms": "Si2–N1", "group": "NH₃", "length_ang": 1.92, "bond_order": 0.47, "charge": -0.77, "hydrogen_bonds_accepted": 0, "angle_from_the_leaving_atom": 174}, {"atoms": "Si2–N3", "group": "NH₂", "length_ang": 1.703, "bond_order": 0.84, "charge": -1.04, "hydrogen_bonds_accepted": 0, "angle_from_the_leaving_atom": 82}, {"atoms": "Si2–O4", "group": "O", "length_ang": 1.581, "bond_order": 0.97, "charge": -1.06, "hydrogen_bonds_accepted": 2, "angle_from_the_leaving_atom": 86}, {"atoms": "Si2–O7", "group": "O(N)", "length_ang": 1.69, "bond_order": 0.63, "charge": -0.67, "hydrogen_bonds_accepted": 0, "angle_from_the_leaving_atom": 82}]}, "the products' complex"], "barrier_at_25_C_kJ_per_mol": {"ωB97M-V": 63.3, "PBE0-D3(BJ)": 57.0, "r²SCAN-D4": 51.7, "LC-ωPBE-D3(BJ)": 60.2, "ωB97M-V in C-PCM": 80.1}}, "a_third_path": {"mechanism": "associative: the centre takes a new group, and the bond breaks afterwards", "points": ["the reactants' complex", {"point": "saddle 6", "what": "Between the two ends of its descents, Si2–O7 forms.", "unstable_mode_per_cm": "52i", "that_mode_mostly_changes": ["Si2–O7"], "free_energy_at_25_C_kJ_per_mol": {"ωB97M-V": 66.1, "PBE0-D3(BJ)": 59.4, "r²SCAN-D4": 50.6, "LC-ωPBE-D3(BJ)": 63.3, "ωB97M-V in C-PCM": 76.9}, "energy_without_thermal_terms_by_ωB97M-V_kJ_per_mol": 7.8, "centre": "Si2", "centre's_charge": 1.79, "centre's_neighbours": [{"atoms": "Si2–N5", "group": "NH(Si), which leaves", "length_ang": 1.725, "bond_order": 0.76, "charge": -1.2, "hydrogen_bonds_accepted": 0}, {"atoms": "Si2–N1", "group": "NH₂", "length_ang": 1.69, "bond_order": 0.87, "charge": -1.04, "hydrogen_bonds_accepted": 0, "angle_from_the_leaving_atom": 105}, {"atoms": "Si2–N3", "group": "NH₃", "length_ang": 1.859, "bond_order": 0.52, "charge": -0.79, "hydrogen_bonds_accepted": 0, "angle_from_the_leaving_atom": 103}, {"atoms": "Si2–O4", "group": "OH", "length_ang": 1.628, "bond_order": 0.81, "charge": -0.94, "hydrogen_bonds_accepted": 0, "angle_from_the_leaving_atom": 103}, {"atoms": "Si2–O7", "group": "O(N)", "length_ang": 2.602, "bond_order": 0.13, "charge": -0.65, "hydrogen_bonds_accepted": 2, "angle_from_the_leaving_atom": 177}]}, "intermediate 2", "saddle 3", "intermediate 3", "held point 1", "the products' complex"], "barrier_at_25_C_kJ_per_mol": {"ωB97M-V": 71.0, "PBE0-D3(BJ)": 68.4, "r²SCAN-D4": 67.1, "LC-ωPBE-D3(BJ)": 74.1, "ωB97M-V in C-PCM": 76.9}}, "other_minima": [{"point": "intermediate 5", "what": "an adduct", "molecules": "Si₂H₁₁N₃O₂ + H₃NO + 2 H₂O", "free_energy_at_25_C_kJ_per_mol": {"ωB97M-V": -4.9, "PBE0-D3(BJ)": -9.0, "r²SCAN-D4": -16.6, "LC-ωPBE-D3(BJ)": -10.8, "ωB97M-V in C-PCM": 10.3}, "energy_without_thermal_terms_by_ωB97M-V_kJ_per_mol": -73.9, "centre": "Si2", "centre's_charge": 1.76, "centre's_neighbours": [{"atoms": "Si2–N5", "group": "NH(Si), which leaves", "length_ang": 1.743, "bond_order": 0.75, "charge": -1.19, "hydrogen_bonds_accepted": 0}, {"atoms": "Si2–N1", "group": "NH₃", "length_ang": 1.974, "bond_order": 0.43, "charge": -0.77, "hydrogen_bonds_accepted": 0, "angle_from_the_leaving_atom": 93}, {"atoms": "Si2–N3", "group": "NH₃", "length_ang": 2.031, "bond_order": 0.4, "charge": -0.77, "hydrogen_bonds_accepted": 0, "angle_from_the_leaving_atom": 89}, {"atoms": "Si2–O4", "group": "OH", "length_ang": 1.684, "bond_order": 0.69, "charge": -0.92, "hydrogen_bonds_accepted": 0, "angle_from_the_leaving_atom": 118}, {"atoms": "Si2–O11", "group": "O", "length_ang": 1.613, "bond_order": 0.86, "charge": -1.04, "hydrogen_bonds_accepted": 3, "angle_from_the_leaving_atom": 122}]}], "ways_into_side_wells": [{"from": "the reactants' complex", "to": "an adduct", "point": "saddle 7", "what": "Between the two ends of its descents, Si2–O11 forms, H21 moves from O11 to O7 and H27 moves from N8 to N1.", "unstable_mode_per_cm": "640i", "that_mode_mostly_changes": ["O11–H21", "O7–H21"], "free_energy_at_25_C_kJ_per_mol": {"ωB97M-V": 64.0, "PBE0-D3(BJ)": 58.6, "r²SCAN-D4": 50.0, "LC-ωPBE-D3(BJ)": 58.0, "ωB97M-V in C-PCM": 76.0}, "energy_without_thermal_terms_by_ωB97M-V_kJ_per_mol": 13.3, "centre": "Si2", "centre's_charge": 1.74, "centre's_neighbours": [{"atoms": "Si2–N5", "group": "NH(Si), which leaves", "length_ang": 1.742, "bond_order": 0.74, "charge": -1.18, "hydrogen_bonds_accepted": 0}, {"atoms": "Si2–N1", "group": "NH₂", "length_ang": 1.781, "bond_order": 0.67, "charge": -1.0, "hydrogen_bonds_accepted": 1, "angle_from_the_leaving_atom": 119}, {"atoms": "Si2–N3", "group": "NH₂", "length_ang": 1.736, "bond_order": 0.79, "charge": -1.04, "hydrogen_bonds_accepted": 0, "angle_from_the_leaving_atom": 124}, {"atoms": "Si2–O4", "group": "OH", "length_ang": 1.738, "bond_order": 0.59, "charge": -0.94, "hydrogen_bonds_accepted": 0, "angle_from_the_leaving_atom": 92}, {"atoms": "Si2–O11", "group": "OH", "length_ang": 2.011, "bond_order": 0.34, "charge": -0.77, "hydrogen_bonds_accepted": 2, "angle_from_the_leaving_atom": 87}], "other_changing_bonds": [{"atoms": "O7–H21", "length_ang": 1.203, "bond_order": 0.43}, {"atoms": "N8–H27", "length_ang": 1.095, "bond_order": 0.68}, {"atoms": "O11–H21", "length_ang": 1.219, "bond_order": 0.42}], "other_imaginary_modes_counted_as_real_per_cm": ["12i"]}, {"from": "an adduct", "to": "intermediate 5", "point": "saddle 8", "what": "Between the two ends of its descents, H16 moves from O9 to N1 and H24 moves from O11 to O9.", "unstable_mode_per_cm": "1050i", "that_mode_mostly_changes": ["O9–H16", "N1–H16"], "free_energy_at_25_C_kJ_per_mol": {"ωB97M-V": 40.0, "PBE0-D3(BJ)": 30.6, "r²SCAN-D4": 23.1, "LC-ωPBE-D3(BJ)": 32.1, "ωB97M-V in C-PCM": 50.8}, "energy_without_thermal_terms_by_ωB97M-V_kJ_per_mol": -22.6, "centre": "Si2", "centre's_charge": 1.77, "centre's_neighbours": [{"atoms": "Si2–N5", "group": "NH(Si), which leaves", "length_ang": 1.737, "bond_order": 0.76, "charge": -1.18, "hydrogen_bonds_accepted": 0}, {"atoms": "Si2–N1", "group": "NH₃", "length_ang": 1.88, "bond_order": 0.55, "charge": -0.88, "hydrogen_bonds_accepted": 0, "angle_from_the_leaving_atom": 94}, {"atoms": "Si2–N3", "group": "NH₃", "length_ang": 1.996, "bond_order": 0.44, "charge": -0.77, "hydrogen_bonds_accepted": 0, "angle_from_the_leaving_atom": 90}, {"atoms": "Si2–O4", "group": "OH", "length_ang": 1.68, "bond_order": 0.71, "charge": -0.91, "hydrogen_bonds_accepted": 0, "angle_from_the_leaving_atom": 123}, {"atoms": "Si2–O11", "group": "OH", "length_ang": 1.694, "bond_order": 0.66, "charge": -0.88, "hydrogen_bonds_accepted": 2, "angle_from_the_leaving_atom": 119}], "other_changing_bonds": [{"atoms": "N1–H16", "length_ang": 1.256, "bond_order": 0.48}, {"atoms": "O9–H16", "length_ang": 1.261, "bond_order": 0.39}, {"atoms": "O9–H24", "length_ang": 1.684, "bond_order": 0.14}], "other_imaginary_modes_counted_as_real_per_cm": ["35i"]}], "net_reaction": {"about": "That bond's reaction with the neutral reagent, between separate molecules in the continuum with no explicit water, each at 1 mol/L but for water, which is pure. Against eight measured equilibria, ωB97M-V's net reactions are 28 kJ/mol (109%) too favourable for the four in which HF replaces a borate's OH, and 6 (47%) off on average for the rest.", "smiles": "NO + N[Si](N)(O)N[SiH3] >> NO[Si](N)(N)O + N[SiH3]", "free_energy_at_25_C_kJ_per_mol": {"ωB97M-V": -26.4, "PBE0-D3(BJ)": -22.4, "r²SCAN-D4": -29.0, "LC-ωPBE-D3(BJ)": -21.7, "CCSD(T)": -25.5, "ωB97M-V in C-PCM": -26.3}, "energy_without_thermal_terms_by_ωB97M-V_kJ_per_mol": -21.6}, "other_saddles_or_held_points": {"about": "These are the structures' own B3LYP-D4 energies, with no thermal terms, above the reactants' complex. None is on the paths above.", "list": [{"between": ["an adduct", "an adduct"], "is_a_saddle": true, "energy_kJ_per_mol": 12.4, "changing_bonds_ang": ["N–H 1.20", "O–H 1.35"]}, {"between": ["an adduct", "an adduct"], "is_a_saddle": true, "energy_kJ_per_mol": 20.4, "changing_bonds_ang": ["N–H 1.27", "O–H 1.25"]}, {"between": ["an adduct", "an adduct"], "is_a_saddle": true, "energy_kJ_per_mol": 29.9, "changing_bonds_ang": ["N–H 1.30", "N–H 1.08", "O–H 1.22"]}, {"between": ["the products' complex", "an adduct"], "is_a_saddle": true, "energy_kJ_per_mol": 33.6, "changing_bonds_ang": ["Si–N 2.60"]}, {"between": ["the products' complex", "an adduct"], "is_a_saddle": true, "energy_kJ_per_mol": 34.8, "changing_bonds_ang": ["Si–N 2.54"]}, {"between": ["intermediate 5", "an adduct"], "is_a_saddle": true, "energy_kJ_per_mol": 48.7, "changing_bonds_ang": ["Si–O 2.73", "O–H 1.82"]}, {"between": ["intermediate 3", "an adduct"], "is_a_saddle": true, "energy_kJ_per_mol": 50.5, "changing_bonds_ang": ["N–H 1.18", "O–H 1.37"]}, {"between": ["an adduct", "a side reaction's product"], "is_a_saddle": true, "energy_kJ_per_mol": 56.0, "changing_bonds_ang": ["Si–O 2.76", "Si–O 1.86"]}]}, "starts_in_the_search": 10615, "doubts": ["Some of these results are doubtful; see the notes after them."], "series": ["Si–NHSiH₃, with NH₂ or OH on the centre, in which what changes is the number of OH groups on the centre", "Si(NH₂)₂(OH)–NHSiH₃ with each etchant"], "structures_ang": {"the separate cluster": ["N -0.468 0.579 2.081", "Si -0.015 0.574 0.437", "N 1.290 1.677 0.331", "O -1.118 1.071 -0.710", "N 0.180 -1.072 -0.034", "Si -0.251 -1.839 -1.521", "H -0.494 1.441 2.620", "H -1.112 -0.114 2.453", "H 1.650 1.953 -0.581", "H 2.042 1.643 1.017", "H -1.260 2.024 -0.802", "H 0.674 -1.667 0.631", "H -1.722 -1.955 -1.709", "H 0.326 -3.207 -1.509", "H 0.279 -1.109 -2.703"], "the reactants' complex": ["N 0.303 -0.902 -2.384", "Si -0.235 -0.630 -0.789", "N 1.088 -1.446 0.209", "O -0.307 0.829 -0.155", "N -1.696 -1.489 -0.545", "Si -3.015 -1.097 0.511", "O -0.204 0.931 2.481", "N 0.328 -0.359 2.791", "O 3.485 0.039 -0.436", "O 1.910 2.278 -0.352", "O -1.968 2.699 -1.085", "H 1.241 -0.618 -2.665", "H -0.350 -0.789 -3.157", "H 0.904 -1.224 1.221", "H 1.139 -2.464 0.094", "H -0.260 0.939 1.479", "H -1.784 -2.382 -1.031", "H -4.090 -2.090 0.271", "H -2.635 -1.154 1.948", "H -3.540 0.266 0.249", "H -1.390 3.422 -1.368", "H 1.091 -0.194 3.454", "H -0.401 -0.852 3.317", "H 2.998 0.902 -0.467", "H 2.026 -1.050 -0.019", "H 1.868 2.774 -1.183", "H 1.046 1.772 -0.303", "H 3.793 -0.109 -1.343", "H -1.346 1.996 -0.744"], "saddle 1": ["N -1.095 1.978 1.006", "Si -0.251 0.783 -0.254", "N 0.777 1.983 -0.889", "O 0.171 -0.367 0.768", "N -1.647 0.365 -1.184", "Si -2.754 -0.927 -0.901", "O 1.121 -0.547 -1.817", "N 0.997 -1.821 -1.275", "O 2.623 -0.363 1.757", "O -1.229 -0.926 2.942", "O 3.615 -0.037 -0.881", "H -1.833 1.488 1.524", "H -1.538 2.793 0.568", "H 1.401 1.794 -1.666", "H 0.577 2.975 -0.787", "H 0.659 -1.680 -0.286", "H -1.732 0.828 -2.088", "H -3.181 -0.941 0.522", "H -2.189 -2.275 -1.195", "H -3.943 -0.736 -1.770", "H 2.706 0.412 2.331", "H -2.131 -1.088 2.629", "H 0.321 -2.399 -1.794", "H 1.678 -0.333 1.413", "H 2.719 -0.140 -1.301", "H -0.711 -0.718 2.109", "H 1.896 -2.326 -1.264", "H 3.409 -0.107 0.076", "H -0.437 2.333 1.708"], "intermediate 1": ["N 1.252 -1.234 -1.277", "Si -0.066 0.093 -0.535", "N -1.288 -0.591 -1.587", "O 0.130 -0.490 0.968", "N 0.927 1.415 -1.085", "Si 0.609 3.086 -0.814", "O -1.339 1.380 0.059", "N -1.480 1.372 1.442", "O -0.083 -3.023 1.521", "O -2.146 -3.042 -0.403", "O 2.462 0.061 2.086", "H 2.151 -1.153 -0.794", "H 1.445 -1.150 -2.280", "H -2.125 -0.025 -1.718", "H -0.991 -0.949 -2.494", "H -0.857 0.547 1.739", "H 1.784 1.212 -1.595", "H 0.430 3.442 0.620", "H -0.552 3.636 -1.562", "H 1.812 3.827 -1.292", "H 0.010 -2.030 1.335", "H -1.479 -3.154 0.309", "H -1.149 2.258 1.851", "H -0.391 -3.084 2.437", "H 1.579 -0.133 1.646", "H -1.887 -2.178 -0.819", "H -2.463 1.228 1.706", "H 2.774 0.870 1.654", "H 0.928 -2.192 -1.117"], "saddle 2": ["N 1.224 -1.212 -1.126", "Si -0.117 0.151 -0.529", "N -1.294 -0.595 -1.585", "O 0.042 -0.384 1.023", "N 0.904 1.442 -1.089", "Si 0.600 3.120 -0.835", "O -1.377 1.415 0.022", "N -1.536 1.372 1.417", "O -0.283 -2.906 1.729", "O -2.236 -2.976 -0.311", "O 2.501 -0.083 2.049", "H 2.101 -1.106 -0.608", "H 1.462 -1.180 -2.123", "H -2.128 -0.041 -1.776", "H -0.968 -1.010 -2.457", "H -0.780 0.449 1.602", "H 1.765 1.222 -1.587", "H 0.416 3.488 0.595", "H -0.554 3.670 -1.595", "H 1.811 3.845 -1.315", "H -0.118 -1.951 1.468", "H -1.587 -3.079 0.418", "H -1.246 2.268 1.829", "H 0.535 -3.375 1.506", "H 1.585 -0.174 1.666", "H -1.944 -2.139 -0.757", "H -2.521 1.203 1.649", "H 2.852 0.726 1.649", "H 0.889 -2.160 -0.931"], "intermediate 2": ["N 2.048 -1.103 -0.885", "Si 0.532 0.020 -0.214", "N -0.573 -1.173 -0.865", "O 1.191 -0.234 1.310", "N 1.084 1.362 -1.165", "Si 0.350 2.924 -1.175", "O -0.833 1.003 0.430", "N -0.820 1.345 1.814", "O -3.310 1.272 -0.614", "O -0.884 -3.440 0.757", "O 1.489 -2.870 2.145", "H 2.952 -0.701 -0.621", "H 2.063 -1.223 -1.903", "H -1.537 -0.861 -0.967", "H -0.300 -1.660 -1.719", "H 0.642 0.280 1.954", "H 1.874 1.246 -1.797", "H 0.290 3.569 0.164", "H -1.020 2.960 -1.752", "H 1.205 3.787 -2.038", "H -3.226 1.921 -1.328", "H -1.666 -3.294 1.311", "H -0.778 2.369 1.856", "H -2.390 1.184 -0.256", "H 0.662 -3.198 1.727", "H -0.799 -2.608 0.208", "H -1.739 1.079 2.179", "H 1.469 -1.913 1.919", "H 2.022 -2.042 -0.475"], "saddle 3": ["N 1.546 -1.890 1.633", "Si 0.705 -0.196 1.056", "N 1.935 0.661 1.880", "O -0.692 -0.786 1.745", "N -0.135 1.397 0.414", "Si 0.334 1.969 -1.193", "O 0.895 -0.654 -0.585", "N 2.108 -1.288 -1.010", "O -2.563 0.786 0.630", "O -3.402 -0.078 -1.695", "O -1.259 -1.858 -1.918", "H 1.606 -1.967 2.653", "H 2.487 -2.002 1.247", "H 2.006 1.674 1.883", "H 2.684 0.228 2.412", "H 1.000 -2.694 1.312", "H -0.031 2.150 1.103", "H -0.431 1.252 -2.233", "H -0.026 3.411 -1.261", "H 1.790 1.855 -1.438", "H -1.340 1.189 0.458", "H 1.799 -2.072 -1.592", "H 2.532 -0.617 -1.659", "H -3.048 1.480 1.099", "H -2.019 -1.233 -1.879", "H -3.300 0.646 -2.331", "H -1.512 -0.280 1.509", "H -0.540 -1.400 -1.434", "H -3.131 0.314 -0.804"], "intermediate 3": ["N 1.520 -1.888 1.647", "Si 0.700 -0.214 1.058", "N 1.922 0.674 1.855", "O -0.722 -0.731 1.711", "N -0.127 1.446 0.370", "Si 0.385 1.970 -1.265", "O 0.895 -0.652 -0.583", "N 2.113 -1.287 -0.995", "O -2.680 0.607 0.729", "O -3.373 -0.027 -1.664", "O -1.270 -1.817 -1.953", "H 1.595 -1.951 2.667", "H 2.454 -2.017 1.247", "H 1.985 1.687 1.861", "H 2.674 0.248 2.388", "H 0.959 -2.690 1.346", "H 0.012 2.202 1.050", "H -0.373 1.216 -2.278", "H 0.044 3.411 -1.375", "H 1.846 1.818 -1.419", "H -1.181 1.277 0.400", "H 1.809 -2.068 -1.585", "H 2.549 -0.614 -1.635", "H -3.247 1.167 1.276", "H -2.018 -1.178 -1.882", "H -3.218 0.750 -2.221", "H -1.565 -0.228 1.429", "H -0.537 -1.388 -1.466", "H -3.152 0.276 -0.710"], "held point 1": ["N 0.151 1.719 -1.414", "Si -0.160 -0.116 -1.006", "N 0.370 -0.658 -2.526", "O -1.732 0.041 -0.631", "N -0.330 -2.274 -0.436", "Si 1.184 -2.994 0.158", "O 0.871 -0.133 0.339", "N 2.025 0.722 0.346", "O -0.753 3.277 0.831", "O -0.569 -0.192 2.793", "O -2.315 1.302 1.435", "H -0.398 2.023 -2.223", "H 1.136 1.921 -1.609", "H 0.364 -1.624 -2.836", "H 0.618 -0.019 -3.277", "H -0.124 2.332 -0.616", "H -0.748 -2.787 -1.218", "H 1.134 -4.465 -0.037", "H 2.322 -2.456 -0.615", "H 1.317 -2.699 1.598", "H -1.050 -2.259 0.293", "H 1.928 1.276 1.202", "H 2.806 0.084 0.520", "H -0.093 3.332 1.538", "H -3.261 1.437 1.583", "H 0.043 -0.286 2.037", "H -2.024 0.583 0.243", "H -1.408 2.557 1.128", "H -1.304 0.357 2.397"], "the products' complex": ["N -1.444 -0.930 -0.753", "Si 0.504 -0.864 -0.547", "N 0.386 0.785 0.023", "O 0.570 -1.102 -2.210", "N -2.634 -0.549 1.999", "Si -3.386 1.006 2.173", "O 2.293 -0.871 -0.479", "N 2.869 -1.295 0.760", "O 0.957 2.483 -2.144", "O 3.506 1.226 -1.766", "O 0.346 -2.151 0.514", "H -1.744 -1.832 -1.132", "H -1.930 -0.807 0.159", "H -0.483 1.117 0.438", "H 1.169 1.131 0.575", "H 1.472 -1.201 -2.547", "H -3.231 -1.366 2.143", "H -2.404 2.030 1.736", "H -3.822 1.352 3.555", "H -4.578 1.032 1.292", "H 3.127 0.450 -1.285", "H 0.665 1.875 -1.408", "H 3.740 -1.768 0.502", "H -1.758 -0.696 2.504", "H 0.537 2.126 -2.942", "H 2.712 1.753 -1.992", "H 3.151 -0.446 1.261", "H 1.212 -2.272 0.961", "H -1.801 -0.214 -1.392"], "saddle 4": ["N 1.109 -1.705 0.816", "Si 0.631 0.210 0.574", "N 1.805 0.597 1.756", "O -0.944 -0.228 0.880", "N 0.189 2.059 0.281", "Si 0.752 2.810 -1.223", "O 1.118 0.132 -1.057", "N 0.599 -0.868 -1.933", "O -2.332 1.883 0.344", "O -1.013 -3.206 -1.450", "O -2.206 -2.610 1.027", "H 0.901 -2.034 1.764", "H 2.103 -1.884 0.651", "H 2.368 -0.083 2.258", "H 2.030 1.548 2.030", "H 0.592 -2.317 0.180", "H 0.439 2.644 1.085", "H 0.004 2.262 -2.373", "H 0.429 4.259 -1.113", "H 2.215 2.692 -1.413", "H -1.006 2.096 0.291", "H 0.050 -0.346 -2.624", "H 1.416 -1.216 -2.445", "H -2.671 2.361 1.116", "H -3.158 -2.433 1.010", "H -0.506 -2.371 -1.587", "H -1.621 0.517 0.749", "H -1.777 -1.716 1.023", "H -1.514 -3.053 -0.618"], "intermediate 4": ["N 1.015 -2.018 0.587", "Si 0.753 -0.101 0.134", "N 2.253 0.257 0.892", "O -0.693 -0.037 0.828", "N 0.667 1.822 -0.518", "Si -0.425 2.042 -1.930", "O 0.817 -0.451 -1.542", "N 0.165 -1.612 -2.070", "O -2.184 2.101 1.057", "O -2.261 -1.805 -0.467", "O -0.967 -1.040 3.253", "H 1.040 -2.146 1.603", "H 1.874 -2.430 0.211", "H 2.606 1.200 1.021", "H 2.754 -0.408 1.474", "H 0.237 -2.588 0.245", "H 1.607 2.153 -0.766", "H -1.543 1.087 -1.880", "H -0.950 3.428 -1.871", "H 0.387 1.884 -3.153", "H 0.370 2.406 0.272", "H -0.200 -1.295 -2.973", "H 0.915 -2.272 -2.303", "H -1.776 2.635 1.753", "H -0.642 -0.360 3.860", "H -1.562 -1.964 -1.138", "H -1.599 1.282 0.983", "H -0.850 -0.644 2.336", "H -1.804 -1.127 0.101"], "saddle 5": ["N 0.872 -1.765 1.283", "Si 0.854 -0.090 0.347", "N 2.207 0.525 1.180", "O -0.656 0.321 0.579", "N 1.070 2.032 -0.870", "Si -0.336 2.278 -1.894", "O 1.286 -0.737 -1.153", "N 0.357 -1.639 -1.777", "O -1.153 2.545 1.908", "O -2.725 -1.159 1.086", "O -1.352 -3.225 -0.166", "H 0.679 -1.637 2.282", "H 1.763 -2.268 1.215", "H 2.640 1.422 0.999", "H 2.759 -0.049 1.812", "H 0.141 -2.403 0.927", "H 1.952 1.969 -1.383", "H -0.705 1.007 -2.554", "H -1.449 2.784 -1.065", "H -0.057 3.272 -2.966", "H 1.181 2.772 -0.171", "H -0.125 -1.084 -2.492", "H 0.956 -2.289 -2.294", "H -1.040 2.310 2.840", "H -0.820 -2.681 -0.802", "H -3.461 -0.772 0.592", "H -0.948 1.698 1.405", "H -1.963 -2.572 0.249", "H -1.927 -0.566 0.887"], "saddle 6": ["N -0.571 0.796 1.529", "Si 0.408 -0.450 0.942", "N -0.512 -1.384 -0.376", "O 1.952 -0.344 0.436", "N 0.509 -1.587 2.236", "Si 1.815 -2.644 2.638", "O 0.272 1.152 -1.104", "N 1.566 1.045 -1.691", "O -0.087 3.650 -0.432", "O -3.110 -0.317 -0.907", "O -1.702 1.099 -2.728", "H -0.787 1.633 0.999", "H -0.717 0.905 2.529", "H -0.076 -1.275 -1.297", "H -0.551 -2.389 -0.169", "H 2.058 0.173 -0.448", "H -0.307 -1.658 2.844", "H 2.250 -3.453 1.468", "H 1.346 -3.561 3.707", "H 3.018 -1.924 3.138", "H -0.878 1.151 -2.114", "H 1.467 0.623 -2.621", "H 1.930 1.992 -1.849", "H 0.068 2.679 -0.673", "H 0.520 3.824 0.301", "H -3.698 -0.941 -1.359", "H -1.498 -1.052 -0.488", "H -1.969 2.017 -2.881", "H -2.716 0.239 -1.631"], "intermediate 5": ["N -0.775 1.251 -0.911", "Si -0.545 -0.584 -0.221", "N -0.379 -2.532 0.329", "O -0.968 -1.072 -1.777", "N -1.815 -0.389 0.957", "Si -2.712 0.976 1.516", "O 2.534 0.495 -1.801", "N 1.670 1.356 -2.547", "O 1.481 1.831 1.637", "O 2.668 -1.913 1.388", "O 1.003 -0.312 0.141", "H -1.664 1.446 -1.379", "H -0.013 1.382 -1.615", "H 0.357 -2.999 -0.209", "H -1.229 -3.095 0.218", "H -0.621 1.988 -0.216", "H 0.633 2.057 2.048", "H -1.829 2.072 2.007", "H -3.564 1.575 0.454", "H -3.581 0.525 2.630", "H -2.037 -1.224 1.497", "H 1.655 0.987 -3.503", "H 2.150 2.260 -2.605", "H 1.284 1.021 1.080", "H -0.099 -2.609 1.311", "H 3.398 -1.342 1.667", "H -0.982 -2.018 -1.972", "H 2.026 -1.298 0.914", "H 1.954 0.165 -1.039"], "saddle 7": ["N 1.110 -0.455 1.206", "Si -0.407 0.379 0.787", "N -1.661 -0.656 0.181", "O -1.040 0.465 2.404", "N -0.402 2.115 0.634", "Si -1.027 3.264 1.751", "O 0.892 -1.990 -1.630", "N 0.907 -2.654 -0.398", "O 2.743 1.694 -1.256", "O -1.405 -2.673 -2.977", "O 0.372 0.307 -1.065", "H 1.272 -0.530 2.210", "H 1.956 -0.068 0.784", "H -2.538 -0.729 0.689", "H -1.791 -0.852 -0.807", "H -1.361 -0.370 2.769", "H -0.002 2.508 -0.215", "H -0.850 4.609 1.134", "H -0.323 3.291 3.062", "H -2.477 3.102 2.040", "H 0.634 -0.839 -1.390", "H 1.687 -3.324 -0.375", "H 0.029 -3.172 -0.252", "H 2.718 2.324 -0.520", "H 1.884 1.210 -1.191", "H -1.157 -3.259 -3.707", "H 1.021 -1.910 0.398", "H -0.232 0.666 -1.733", "H -0.552 -2.451 -2.532"], "saddle 8": ["N -0.663 1.890 -0.979", "Si -0.614 0.070 -0.509", "N -0.414 -1.867 -0.072", "O -0.943 -0.356 -2.101", "N -1.850 0.213 0.703", "Si -2.568 1.585 1.475", "O 2.812 -1.273 -1.466", "N 2.075 -2.497 -1.546", "O 1.224 2.814 0.363", "O 1.971 -1.098 2.212", "O 1.011 0.197 -0.046", "H -1.588 2.328 -0.994", "H -0.305 2.009 -1.930", "H 0.399 -2.258 -0.595", "H -1.235 -2.437 -0.296", "H 0.181 2.490 -0.269", "H 0.962 2.999 1.277", "H -1.570 2.452 2.157", "H -3.294 2.453 0.509", "H -3.531 1.080 2.484", "H -2.124 -0.657 1.158", "H 2.691 -3.219 -1.160", "H 1.988 -2.707 -2.545", "H 1.284 1.144 0.151", "H -0.215 -2.016 0.922", "H 1.458 -0.748 2.955", "H -0.981 -1.294 -2.332", "H 1.620 -0.623 1.424", "H 2.219 -0.672 -0.952"]}, "notes_on_the_results": {"doubts": ["By ωB97M-V, the way into intermediate 5 is within 4 kJ/mol of the highest top still to be crossed, so it's uncertain whether that minimum is reached. With it the barrier is 65 kJ/mol."]}, "run_times": ["search by a learned potential (OrbMol-v2) plus a model of solvation (29 atoms): 796 s on 32 vCPUs (AMD EPYC).", "convergence of saddles, with the descents to their ends, by B3LYP-D4 in C-PCM water, in PySCF, 29 runs (29 atoms): 70 to 1,487 s each on 8 vCPUs (AMD EPYC, Intel Xeon).", "relaxation of the lowest candidates by B3LYP-D4 in C-PCM water, in PySCF, 8 runs (29 atoms): 324 to 546 s each on 8 vCPUs (AMD EPYC, Intel Xeon).", "vibrations by B3LYP-D4 in C-PCM water, in PySCF, 20 runs (15 to 29 atoms): 123 to 1,317 s each on 16 vCPUs (AMD EPYC, Intel Xeon).", "def2-TZVPD single points in PySCF, in four functionals in SMD water, and in ωB97M-V also in C-PCM and a vacuum, 30 runs (5 to 29 atoms): 28 to 1,365 s each on 4 vCPUs (AMD EPYC, Intel Xeon).", "search by a learned potential (OrbMol-v2) plus a model of solvation, 6 runs (5 to 29 atoms): 11 to 1,073 s each on 16 vCPUs (AMD EPYC, Intel Xeon).", "relaxed scan of a bond by B3LYP-D4 in C-PCM water, in PySCF (29 atoms): 330 s on 8 vCPUs (AMD EPYC).", "relaxation of the lowest candidates by B3LYP-D4 in C-PCM water, in PySCF, 7 runs (5 to 15 atoms): 19 to 186 s each on 4 vCPUs (AMD EPYC, Intel Xeon).", "vibrations by B3LYP-D4 in C-PCM water, in PySCF, 6 runs (5 to 14 atoms): 11 to 237 s each on 4 vCPUs (AMD EPYC, Intel Xeon).", "search by a learned potential (OrbMol-v2) plus a model of solvation, 2 runs (5 to 7 atoms): 22 to 72 s each on 4 vCPUs (AMD EPYC)."]}